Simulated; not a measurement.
{"material": "Cr(110) on ThO₂(111) (fluorite structure)", "family": "metal films on oxides and halides", "design": {"metal": "Cr(110)", "substrate": "ThO2(111)"}, "interface": "Cr(110) on ThO₂(111) (fluorite structure)", "metal_structure": "bcc", "model": "A clean film on a clean face, at 0 K. It is strained to a common cell with at least six of its atoms to a layer, and never to a smaller one or a multiple of that, even where the two lattices match, so it usually meets the face at many different sites. The work of adhesion is the work to part them, or twice the metal's surface energy if that is less. The contact angle follows from it by the Young–Dupré equation.", "method": "r²SCAN+rVV10 with PAW at 450 eV, in our DFT code. The learned potential PET-MAD searched for the face's reconstruction and the film's placing, and DFT relaxed the lowest that it found, with the ceramic's lower half held and the film's outer layers rigid. There is no dipole correction. Each material's crystal and surface energy, and an insulator's band edges, were calculated once beforehand, and aren't among this design's timed runs.", "check_against_measurements": {"summary": "The work of adhesion was compared with published wetting, mostly read at second hand (Harding 1970, Ogino 1973, Li 1992, Gladkikh 2015, and others). Nearly all is of liquid drops, whose works were divided by 0.78, the median ratio of the liquids' measured tensions to the calculated surface energies. On 46 pairs, changes were 0.73 J/m² off, against 0.84 for predicting none, but changes of substrate alone were no better than predicting none, and Fe, Co and Ni on silica came out about 1 J/m² too low. So the least change is supported only for a change of metal. A single contact angle, fitted to all pairs, does better, at 0.60. Pairs that reacted in the laboratory were left out, though some are allowed here, such as Ti on MgO. The angle was not scored, and the height and the barrier are unchecked. Three pairs that were found later, on Y₂O₃ and BaTiO₃, were missed by 0.4 to 0.6 J/m², and leave those figures nearly as they are. Only 16 of the listed crystals were compared, so the rest are unchecked, as are films of Sb, Bi and compounds.", "properties": {"work of adhesion": {"bar": "missed, with an error in a change of 0.73 J/m² where at most 0.45 was allowed, and 73% of signs right where 80% were needed", "least_change_taken_as_resolved": "0.8 J/m²"}}, "failed": {"a work of adhesion's change between two substrates": "an error in a change of 0.68 J/m², against a bar of 0.45 and 0.60 for predicting no change"}}, "warnings": ["This method makes chromium far too magnetic, with 2.4 to 2.8 μB inside test films and a lattice constant of 2.945 Å in our DFT code, and 2.7 μB and 2.950 Å for the crystal in VASP, against a measured 0.62 μB and 2.884 Å (as quoted by Harris-Lee et al. 2021, arXiv:2103.02532). Held nonmagnetic, in cells of other strains, its surface energy was a quarter higher, and its work to part about 0.1 J/m² higher on three oxides and 1.0 higher on one nitride. So its values needn't be real chromium's.", "The pair was screened for reactions by a potential with no spin, which can miss this metal's."], "caution": "Some of these results are doubtful; see the notes after them.", "work_of_adhesion_J_per_m2": 1.71, "work_to_part_J_per_m2": 1.71, "work_to_part_before_sides_relax_J_per_m2": 2.31, "work_to_part_by_PET_MAD_J_per_m2": 1.65, "given_back_as_sides_relax_J_per_m2": {"film": 0.15, "ceramic": 0.45}, "contact_angle_degrees": 117, "metal_surface_energy_J_per_m2": 3.13, "ceramic_surface_energy_mean_of_both_faces_J_per_m2": 1.17, "first_layer_above_highest_ceramic_atom_angstrom": 1.52, "first_layer_to_nearest_ceramic_atom": {"Cr–O": {"least_angstrom": 2.05, "mean_angstrom": 2.25, "film_atoms": 18, "film_atoms_near_the_least": 16, "near_means_within_angstrom": 0.35}, "Cr–Th": {"least_angstrom": 3.0, "mean_angstrom": 3.19, "film_atoms": 18, "film_atoms_near_the_least": 14, "near_means_within_angstrom": 0.35}}, "in_the_top_angstrom_of_a_cell_of_the_bare_face": "1 O and 1 Th", "area_angstrom2": 108.1, "film_principal_strains": [0.0326, -0.0515], "angle_as_laid_between_film_shortest_in_plane_bond_and_face_shortest_repeat_degrees": 0.0, "k_mesh": [4, 2, 1], "electron_barrier_with_HSE06_edges_eV": 1.74, "ceramic_HSE06_gap_on_its_mesh_eV": 6.26, "barrier_range_over_the_middle_atoms_eV": 0.47, "barrier_definition": "The bulk's HSE06 conduction edge, lined up on the electrostatic potential at the slab's middle atoms, less the slab's r²SCAN+rVV10 Fermi level. The range is the span of those atoms' line-ups. That span is between single sites of a thin, relaxed slab, and isn't the mean's error. In 173 test designs the innermost atoms alone moved the mean by at most about 0.25 eV.", "bulk_HSE06_and_r2SCAN_edges_seconds_on_16_CPUs": 8, "structure_relaxed_by_PET_MAD": {"cell_angstrom": [[5.926, 3.421, 0.0], [-7.901, 13.685, 0.0], [0.0, 0.0, 26.938]], "elements": ["O", "O", "O", "O", "O", "O", "O", "O", "Th", "Th", "Th", "Th", "Th", "Th", "Th", "Th", "O", "O", "O", "O", "O", "O", "O", "O", "O", "O", "O", "O", "O", "O", "O", "O", "Th", "Th", "Th", "Th", "Th", "Th", "Th", "Th", "O", "O", "O", "O", "O", "O", "O", "O", "O", "O", "O", "O", "O", "O", "O", "O", "Th", "Th", "Th", "Th", "Th", "Th", "Th", "Th", "O", "O", "O", "O", "O", "O", "O", "O", "Cr", "Cr", "Cr", "Cr", "Cr", "Cr", "Cr", "Cr", "Cr", "Cr", "Cr", "Cr", "Cr", "Cr", "Cr", "Cr", "Cr", "Cr", "Cr", "Cr", "Cr", "Cr", "Cr", "Cr", "Cr", "Cr", "Cr", "Cr", "Cr", "Cr", "Cr", "Cr", "Cr", "Cr", "Cr", "Cr", "Cr", "Cr", "Cr", "Cr", "Cr", "Cr", "Cr", "Cr", "Cr", "Cr", "Cr", "Cr", "Cr", "Cr", "Cr", "Cr", "Cr", "Cr", "Cr", "Cr", "Cr", "Cr", "Cr", "Cr", "Cr", "Cr", "Cr", "Cr", "Cr", "Cr", "Cr", "Cr", "Cr", "Cr", "Cr", "Cr"], "positions_angstrom": [[-1.977, 12.545, 5.5], [-5.927, 12.545, 5.5], [-0.001, 9.124, 5.5], [-3.952, 9.124, 5.5], [1.974, 5.703, 5.5], [-1.977, 5.703, 5.5], [3.949, 2.282, 5.5], [-0.001, 2.282, 5.5], [-3.953, 11.405, 6.263], [-1.977, 14.827, 6.263], [-1.977, 7.984, 6.263], [-0.002, 11.405, 6.263], [-0.002, 4.563, 6.263], [1.973, 7.984, 6.263], [1.973, 1.142, 6.263], [3.948, 4.563, 6.263], [-0.001, 13.685, 7.082], [-3.952, 13.685, 7.082], [1.974, 10.264, 7.082], [-1.977, 10.264, 7.082], [3.949, 6.842, 7.082], [-0.001, 6.842, 7.082], [5.924, 3.421, 7.082], [1.974, 3.421, 7.082], [-3.951, 11.404, 8.637], [-1.975, 14.825, 8.637], [-1.975, 7.982, 8.637], [-0.0, 11.404, 8.637], [-0.0, 4.561, 8.637], [1.975, 7.982, 8.637], [-5.926, 14.825, 8.637], [3.95, 4.561, 8.637], [-5.926, 10.264, 9.46], [-3.95, 13.685, 9.46], [-3.95, 6.842, 9.46], [-1.975, 10.264, 9.46], [-1.975, 3.421, 9.46], [-0.0, 6.842, 9.46], [0.0, 0.0, 9.46], [1.975, 3.421, 9.46], [-1.98, 12.537, 10.293], [-5.955, 12.517, 10.285], [0.025, 9.145, 10.309], [-3.953, 9.14, 10.271], [1.971, 5.694, 10.293], [-2.004, 5.675, 10.285], [-3.926, 15.987, 10.309], [-0.002, 2.298, 10.271], [-5.878, 10.212, 11.958], [-4.007, 13.678, 11.884], [-3.893, 6.949, 11.968], [-2.022, 10.209, 11.996], [-1.928, 3.37, 11.958], [-0.056, 6.836, 11.884], [0.058, 0.107, 11.968], [1.929, 3.366, 11.996], [-2.014, 12.526, 12.706], [-5.959, 12.539, 12.714], [0.077, 9.121, 12.72], [-4.008, 9.178, 12.862], [1.936, 5.683, 12.706], [-2.009, 5.697, 12.714], [4.027, 2.279, 12.72], [-0.057, 2.335, 12.862], [-4.071, 11.538, 13.727], [-1.958, 14.756, 13.325], [-1.615, 7.968, 14.052], [0.01, 11.304, 13.723], [-0.12, 4.695, 13.727], [1.992, 7.914, 13.325], [2.335, 1.125, 14.052], [3.96, 4.461, 13.723], [3.404, 5.343, 15.456], [4.57, 8.01, 15.496], [0.82, 10.221, 15.434], [5.595, 10.782, 15.52], [1.869, 12.66, 15.799], [-1.852, 14.582, 15.314], [2.943, 15.158, 15.472], [-0.787, 17.32, 15.494], [8.092, 6.069, 15.483], [4.771, 3.378, 15.434], [5.82, 5.818, 15.799], [2.098, 7.739, 15.314], [6.893, 8.316, 15.472], [3.163, 10.477, 15.494], [-0.546, 12.185, 15.456], [4.142, 12.911, 15.483], [0.619, 14.852, 15.496], [1.644, 17.625, 15.52], [5.255, 4.434, 17.445], [6.389, 7.189, 17.455], [2.636, 9.038, 17.349], [7.481, 9.806, 17.358], [3.76, 11.687, 17.436], [-0.041, 13.64, 17.392], [4.838, 14.364, 17.399], [1.116, 16.273, 17.344], [2.212, 18.908, 17.342], [8.789, 7.521, 17.399], [3.91, 6.798, 17.392], [6.163, 12.065, 17.342], [5.066, 9.431, 17.344], [1.304, 11.276, 17.445], [3.53, 16.649, 17.358], [2.439, 14.032, 17.455], [-1.314, 15.88, 17.349], [7.711, 4.844, 17.436], [3.411, 5.43, 19.356], [4.508, 8.091, 19.356], [0.777, 9.992, 19.356], [5.605, 10.752, 19.356], [1.874, 12.653, 19.356], [-1.857, 14.553, 19.356], [2.972, 15.314, 19.356], [-0.759, 17.214, 19.356], [8.239, 6.19, 19.356], [4.728, 3.149, 19.356], [5.825, 5.81, 19.356], [2.094, 7.711, 19.356], [6.922, 8.471, 19.356], [3.191, 10.372, 19.356], [-0.54, 12.272, 19.356], [4.289, 13.033, 19.356], [0.558, 14.933, 19.356], [1.655, 17.594, 19.356], [5.276, 4.48, 21.438], [6.374, 7.141, 21.438], [2.642, 9.041, 21.438], [7.471, 9.802, 21.438], [3.74, 11.702, 21.438], [0.009, 13.603, 21.438], [4.837, 14.363, 21.438], [1.106, 16.264, 21.438], [2.204, 18.925, 21.438], [8.788, 7.521, 21.438], [3.959, 6.76, 21.438], [6.154, 12.082, 21.438], [5.057, 9.421, 21.438], [1.326, 11.322, 21.438], [3.52, 16.644, 21.438], [2.423, 13.983, 21.438], [-1.308, 15.884, 21.438], [7.69, 4.86, 21.438]]}, "structure_relaxed_by_DFT": {"cell_angstrom": [[5.926, 3.421, 0.0], [-7.901, 13.685, 0.0], [0.0, 0.0, 26.938]], "elements": ["O", "O", "O", "O", "O", "O", "O", "O", "Th", "Th", "Th", "Th", "Th", "Th", "Th", "Th", "O", "O", "O", "O", "O", "O", "O", "O", "O", "O", "O", "O", "O", "O", "O", "O", "Th", "Th", "Th", "Th", "Th", "Th", "Th", "Th", "O", "O", "O", "O", "O", "O", "O", "O", "O", "O", "O", "O", "O", "O", "O", "O", "Th", "Th", "Th", "Th", "Th", "Th", "Th", "Th", "O", "O", "O", "O", "O", "O", "O", "O", "Cr", "Cr", "Cr", "Cr", "Cr", "Cr", "Cr", "Cr", "Cr", "Cr", "Cr", "Cr", "Cr", "Cr", "Cr", "Cr", "Cr", "Cr", "Cr", "Cr", "Cr", "Cr", "Cr", "Cr", "Cr", "Cr", "Cr", "Cr", "Cr", "Cr", "Cr", "Cr", "Cr", "Cr", "Cr", "Cr", "Cr", "Cr", "Cr", "Cr", "Cr", "Cr", "Cr", "Cr", "Cr", "Cr", "Cr", "Cr", "Cr", "Cr", "Cr", "Cr", "Cr", "Cr", "Cr", "Cr", "Cr", "Cr", "Cr", "Cr", "Cr", "Cr", "Cr", "Cr", "Cr", "Cr", "Cr", "Cr", "Cr", "Cr", "Cr", "Cr"], "positions_angstrom": [[-1.977, 12.545, 5.5], [-5.927, 12.545, 5.5], [-0.001, 9.124, 5.5], [-3.952, 9.124, 5.5], [1.974, 5.703, 5.5], [-1.977, 5.703, 5.5], [3.949, 2.282, 5.5], [-0.001, 2.282, 5.5], [-3.953, 11.405, 6.263], [-1.977, 14.827, 6.263], [-1.977, 7.984, 6.263], [-0.002, 11.405, 6.263], [-0.002, 4.563, 6.263], [1.973, 7.984, 6.263], [1.973, 1.142, 6.263], [3.948, 4.563, 6.263], [-0.001, 13.685, 7.082], [-3.952, 13.685, 7.082], [1.974, 10.264, 7.082], [-1.977, 10.264, 7.082], [3.949, 6.842, 7.082], [-0.001, 6.842, 7.082], [5.924, 3.421, 7.082], [1.974, 3.421, 7.082], [-3.951, 11.404, 8.637], [-1.975, 14.825, 8.637], [-1.975, 7.982, 8.637], [-0.0, 11.404, 8.637], [-0.0, 4.561, 8.637], [1.975, 7.982, 8.637], [-5.926, 14.825, 8.637], [3.95, 4.561, 8.637], [-5.926, 10.264, 9.46], [-3.95, 13.685, 9.46], [-3.95, 6.842, 9.46], [-1.975, 10.264, 9.46], [-1.975, 3.421, 9.46], [0.0, 6.842, 9.46], [0.0, 0.0, 9.46], [1.975, 3.421, 9.46], [-1.976, 12.539, 10.284], [-5.95, 12.519, 10.273], [0.02, 9.136, 10.293], [-3.941, 9.14, 10.259], [1.975, 5.697, 10.284], [-1.999, 5.676, 10.273], [-3.93, 15.978, 10.293], [0.01, 2.297, 10.259], [-5.858, 10.204, 11.911], [-4.014, 13.672, 11.84], [-3.903, 6.946, 11.903], [-2.0, 10.224, 11.934], [-1.907, 3.362, 11.911], [-0.064, 6.829, 11.84], [0.048, 0.103, 11.903], [1.951, 3.381, 11.934], [-1.995, 12.532, 12.666], [-5.948, 12.539, 12.663], [0.058, 9.111, 12.67], [-3.976, 9.149, 12.818], [1.956, 5.69, 12.666], [-1.998, 5.696, 12.663], [4.009, 2.269, 12.67], [-0.026, 2.307, 12.818], [-4.069, 11.523, 13.675], [-1.968, 14.789, 13.202], [-1.696, 7.986, 13.975], [0.027, 11.326, 13.684], [-0.118, 4.681, 13.675], [1.983, 7.946, 13.202], [2.254, 1.144, 13.975], [3.978, 4.484, 13.684], [3.328, 5.435, 15.44], [4.483, 8.102, 15.512], [0.746, 10.167, 15.474], [5.572, 10.804, 15.512], [1.792, 12.724, 15.807], [-1.908, 14.643, 15.244], [2.906, 15.295, 15.478], [-0.837, 17.351, 15.507], [8.103, 6.152, 15.507], [4.697, 3.324, 15.474], [5.742, 5.881, 15.807], [2.043, 7.801, 15.244], [6.857, 8.452, 15.478], [3.114, 10.508, 15.507], [-0.623, 12.278, 15.44], [4.152, 12.994, 15.507], [0.533, 14.944, 15.512], [1.621, 17.646, 15.512], [5.208, 4.512, 17.655], [6.322, 7.211, 17.66], [2.582, 9.086, 17.557], [7.417, 9.861, 17.553], [3.702, 11.743, 17.656], [-0.096, 13.68, 17.613], [4.771, 14.426, 17.587], [1.048, 16.317, 17.593], [2.163, 18.976, 17.565], [8.722, 7.584, 17.587], [3.855, 6.838, 17.613], [6.113, 12.134, 17.565], [4.998, 9.475, 17.593], [1.258, 11.354, 17.655], [3.467, 16.704, 17.553], [2.372, 14.054, 17.66], [-1.369, 15.929, 17.557], [7.653, 4.901, 17.656], [3.351, 5.483, 19.703], [4.449, 8.144, 19.703], [0.718, 10.044, 19.703], [5.546, 10.805, 19.703], [1.815, 12.706, 19.703], [-1.916, 14.606, 19.703], [2.912, 15.366, 19.703], [-0.819, 17.267, 19.703], [8.18, 6.243, 19.703], [4.668, 3.202, 19.703], [5.766, 5.863, 19.703], [2.034, 7.764, 19.703], [6.863, 8.524, 19.703], [3.132, 10.425, 19.703], [-0.599, 12.325, 19.703], [4.229, 13.086, 19.703], [0.498, 14.986, 19.703], [1.596, 17.647, 19.703], [5.217, 4.532, 21.786], [6.314, 7.194, 21.786], [2.583, 9.094, 21.786], [7.412, 9.854, 21.786], [3.681, 11.755, 21.786], [-0.05, 13.656, 21.786], [4.778, 14.416, 21.786], [1.047, 16.317, 21.786], [2.144, 18.978, 21.786], [8.728, 7.574, 21.786], [3.9, 6.813, 21.786], [6.095, 12.135, 21.786], [4.997, 9.474, 21.786], [1.266, 11.375, 21.786], [3.461, 16.697, 21.786], [2.364, 14.036, 21.786], [-1.367, 15.937, 21.786], [7.631, 4.913, 21.786]]}, "notes_on_the_results": {"warnings": ["The ceramic's top, from which the height is taken, is at its highest O, and 0.56 Å above the bare face's. Of the atoms in its outer 1 Å, 6 of 8 O have risen by 0.26 to 0.56 Å, 2 of 8 Th have risen by 0.16 Å and 2 of 8 O have sunk by 0.22 Å. The rest have kept their heights within 0.1 Å."]}, "run_times": ["search of a film's placings with PET-MAD (144 atoms): 110 s on 16 vCPUs (AMD EPYC).", "r²SCAN+rVV10 relaxation of a slab in our DFT code (144 atoms): 2,370 s on 60 vCPUs (Intel Xeon).", "r²SCAN+rVV10 relaxation of a slab in our DFT code, 6 runs (72 atoms): 34 to 742 s each on 16 vCPUs (AMD EPYC, Intel Xeon).", "r²SCAN+rVV10 levels of a slab in our DFT code (144 atoms): 317 s on 60 vCPUs (AMD EPYC)."]}